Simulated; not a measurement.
{"formula": "Ge", "space_group": "Fd-3m", "property": "band gap's change with temperature", "method": {"name": "the non-adiabatic theory of Allen, Heine and Cardona, with r²SCAN's electrons and harmonic phonons from displaced atoms in a supercell, and a learned potential's thermal expansion", "program": "VASP 6.6.1, with our DFT code for the expansion's effect on the gap; UPET 0.3.1 for the learned potentials; phonopy 4.13.0 to test the phonons; and our own scripts for the force constants and the expansion", "known_error": "In our tests on tetrahedral group IV, III–V and II–VI semiconductors, 12 slopes near 300 K were typically 12% off measurement, mostly too gentle, and 15 zero-point shifts 40% off (most against the values in Miglio et al., arXiv:2011.12765), mostly too large in size, but other crystals may err far more: in LiH the method missed nearly all of the gap's measured fall from 0 to 300 K."}, "notes": ["Each shift, and each change of the cell, is from the static crystal, whose atoms are at rest. A band edge's shift is positive upward in energy. The edges' wave vectors are the ground state's, and a real or warm crystal may order its valleys otherwise. Excitons, spin–orbit coupling and the phonons' anharmonicity are left out.", "The thermal expansion is by the quasi-harmonic approximation to first order, in the learned potential PET-OMAD, on a structure that the potential relaxed and DFT didn't. Its strains are put on the cell that is given, and DFT gives their effect on the gap.", "Such potentials' expansions are typically 10 to 20% off measurement, and sometimes far more.", "The gap at 300 K is the ground state's gap plus the shift, so it has that gap's error."], "caution": "Some of these results are doubtful; see the notes after them.", "values": {"slope_at_300_K_meV_per_K": -0.36, "zero_point_shift_meV": -64, "shift_at_300_K_meV": -132, "change_from_0_to_300_K_meV": -68, "band_gap_at_300_K_in_r²SCAN_eV": 0.24, "by_vibrations_at_a_fixed_lattice": {"slope_at_300_K_meV_per_K": -0.19, "zero_point_shift_meV": -25, "shift_at_300_K_meV": -67}, "by_thermal_expansion": {"slope_at_300_K_meV_per_K": -0.17, "zero_point_shift_meV": -38, "shift_at_300_K_meV": -65}, "valence_edge_at_a_fixed_lattice": {"at": "Γ", "slope_at_300_K_meV_per_K": 0.12, "zero_point_shift_meV": 18, "shift_at_300_K_meV": 43}, "conduction_edge_at_a_fixed_lattice": {"at": "Γ", "slope_at_300_K_meV_per_K": -0.07, "zero_point_shift_meV": -7, "shift_at_300_K_meV": -24}, "mean_phonon_meV": 24, "rms_displacement_along_one_axis_pm": {"Ge": {"0 K": 4.1, "300 K": 8.5}}, "volume_change_in_a_learned_potential_percent": {"0 K": 0.4, "300 K": 0.68}}, "structure": {"origin_choice": 2, "cell": {"a": 5.673}, "sites": [["Ge", "8a", 0.125, 0.125, 0.125]], "relaxed_in": "r²SCAN", "starting_structure": "a measured one from the Crystallography Open Database"}, "ground_state": {"method": "r²SCAN", "program": "our DFT code", "energy_above_hull_meV_per_atom": 0, "band_gap_eV": 0.37, "magnetic_order": "none"}, "notes_on_the_results": {"notes": ["Its atoms carry no Born charges to speak of, so the vibrations shift the gap only by short-range forces.", "A second learned potential, PET-MAD, gives its own expansion, likewise of a structure that it relaxed, which moves the gap by −44 meV at 0 K and −85 meV at 300 K, with a slope of −0.227 meV/K.", "The phonons were calculated in one supercell, of 54 atoms and with one wave vector for its electrons, and interpolated to a mesh of 28×28×28.", "Halving that mesh moves the shifts at 0 and 300 K by 1 and 1 meV, and the slope by 0.00 meV/K.", "The gap is narrower than any on which the supercell's one wave vector has been tested, so that may screen the vibrations wrongly.", "In VASP's runs for the vibrations, the gap between the wave vectors of the ground state's edges is 0.33 eV before any shift.", "The remaining notes are on the crystal's structure and ground state.", "In r²SCAN, a gap as narrow as this crystal's is often half the real one, or less."]}, "run_times": {"this_property": ["Our DFT code, r²SCAN single point, 8 runs (2 atoms, 9×9×9 k-mesh): 1 to 3 s each on 4 vCPUs (Intel Xeon), summing to 14 s.", "Our DFT code, r²SCAN DFPT permittivity and Born charges with their ground state (2 atoms, 9×9×9 k-mesh, 12×12×12 k-mesh for the field's response in a reduced basis): 37 s on 4 vCPUs (Intel Xeon).", "The learned potential PET-OMAD, relaxation, and quasi-harmonic phonons in supercells (2-atom unit cell): 14 s on 4 vCPUs (Intel Xeon).", "Our DFT code, r²SCAN single point with band energies, 10 runs (2 atoms, 8×8×8 k-mesh): from 1 s (bands at 32 k-points) to 4 s (bands at 10 k-points) on 4 vCPUs (Intel Xeon), summing to 23 s.", "The learned potential PET-MAD, relaxation, and quasi-harmonic phonons in supercells (2-atom unit cell): 16 s on 4 vCPUs (Intel Xeon)."]}}